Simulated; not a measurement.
{"formula": "Cs2K2TeO5", "space_group": "P4_2/mnm", "property": "orbital make-up of the electronic states", "method": {"name": "r²SCAN, with Löwdin's projections of the states", "program": "our DFT code", "known_error": "In our tests on 61 crystals, our DFT code and VASP agreed within 0.05 eV on a centre and 1 point on a share nine times in ten, but another choice of orbitals often changes a share by 10 to 60% of itself, and typically moves a centre by 0.1 eV, or by 0.3 for an early metal's d and 0.7 for a metal's p."}, "notes": ["Our DFT code projects the states on free atoms' orbitals, made orthogonal by Löwdin's method, and our own script averages over energy, so counts and shares are approximate.", "A shell's centre is the mean energy of the middle 80% of its filled states, over all its element's atoms, and its marks are the means around their 10% and 90% points. Its count includes its share of the bonds, so a formally empty shell has one too.", "What a shell has below the lowest energy that is counted, as in the 2s bands of N, O and F, is left out, so its count can be short.", "Energies are from the valence-band top, and states are counted down to −12 eV, or −17 for Cs 5p, K 3p and Te 5s. A shell may have gaps between its marks, so its centre is a mean and needn't be a level. Weight in a distant band can pull a mark far out, and the centre too.", "The shares of the highest filled and the lowest empty state are means over any states that are degenerate with them. Those within 0.3 eV can differ, since a flatter band nearby can outweigh that state.", "The empty d shell of Cs isn't projected on, so the other atoms' shares take in part of that weight.", "These states are calculated without spin–orbit coupling, which would split Cs 5p and Te 5p.", "The remaining notes are on the crystal's structure and ground state.", "The gap in r²SCAN is typically 20 to 30% too narrow, by our tests."], "caution": "Some of these results are doubtful; see the notes after them.", "structure": {"cell": {"a": 9.178, "c": 9.624}, "sites": [["Cs", "4d", 0, 0.5, 0.25], ["Cs", "4f", 0.165, 0.165, 0], ["K", "8j", 0.3754, 0.3754, 0.2168], ["Te", "4g", 0.3098, 0.6902, 0], ["O", "4g", 0.1655, 0.8345, 0], ["O", "8i", 0.2314, 0.4992, 0], ["O", "8j", 0.1778, 0.1778, 0.3001]], "relaxed_in": "r²SCAN", "starting_structure": "a measured one from the Crystallography Open Database"}, "values": {"filled_shells": {"Cs 5p": {"electrons_per_atom": 5.9, "centre_eV": -7.59, "lower_mark_eV": -8.0, "upper_mark_eV": -7.1}, "K 3p": {"electrons_per_atom": 6.0, "centre_eV": -12.41, "lower_mark_eV": -12.7, "upper_mark_eV": -12.2}, "Te 5s": {"electrons_per_atom": 0.7, "centre_eV": -8.65, "lower_mark_eV": -9.0, "upper_mark_eV": -7.4}, "Te 5p": {"electrons_per_atom": 1.4, "centre_eV": -4.35, "lower_mark_eV": -4.6, "upper_mark_eV": -4.0}, "O 2p": {"electrons_per_atom": 5.1, "centre_eV": -1.73, "lower_mark_eV": -4.7, "upper_mark_eV": -0.4}}, "shares_within_0.3_eV_of_the_valence_band_top_percent": {"O 2p": 97, "the rest": 3}, "shares_within_0.3_eV_of_the_conduction_band_bottom_percent": {"O 2p": 30, "Te 5s": 12, "Te 5p": 1, "the rest": 57}, "shares_of_the_highest_filled_state_percent": {"O 2p": 98, "the rest": 2}, "shares_of_the_lowest_empty_state_percent": {"O 2p": 26, "Te 5s": 11, "Te 5p": 1, "the rest": 62}}, "ground_state": {"method": "r²SCAN", "program": "our DFT code", "energy_above_hull_meV_per_atom": 0, "magnetic_order": "none"}, "notes_on_the_results": {"notes": ["The highest energy at which Cs 5p holds most of the states is −7.14 eV, and the next band begins 2.55 eV above that. The highest energy at which K 3p holds most of the states is −12.19 eV, and the next band begins 3.10 eV above that.", "The rest of the states lies in shells that aren't named, such as most elements' outer s, or in no orbital, as between the atoms. At the conduction-band bottom it is so large that the named shells are a poor description. Most metals' empty p shells aren't projected on, so their neighbours' counts and shares take in part of that weight."]}, "run_times": {"this_property": ["Our DFT code, r²SCAN single point with density of states (40 atoms, 3×3×3 k-mesh, 6×6×6 k-mesh for the density of states): 87 s on 16 vCPUs (AMD EPYC)."]}}